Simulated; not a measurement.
{"formula": "CsZn2PuBr8", "space_group": "R-3", "property": "effective masses", "method": {"name": "r²SCAN+rVV10 without spin–orbit coupling or phonons, as the bare bands' conductivity masses, averaged over each edge's carriers at 300 K", "program": "The DFT code and BoltzTraP2 26.3.1"}, "notes": ["A carrier's mass is the harmonic mean over directions.", "The distance to the next band is the least at one k-point, among the states within 0.1 eV of the edge.", "The masses are averaged over magnetic domains.", "A density-of-states mass is that of one band with both spins which would hold as many carriers.", "The moments are held in their order, which a real crystal may have lost at 300 K. Another order, even of nearly the same energy, can halve or double a heavy mass.", "Values are capped at 50 mₑ. A heavier mass is only rough, and the interpolation's noise can make it far too light.", "In reality an actinide's 5f bands are much changed by spin–orbit coupling and by correlation, which are left out, so the figures for any edge that is made of them are only a rough guide.", "Coordinates of k are in the reciprocal axes of the conventional cell.", "The remaining notes are on the crystal's structure and ground state.", "A partly filled 5f shell has several states in r²SCAN, and a calculation can end in one that is up to 0.1 eV per atom above the lowest, with another gap and another ranking of the magnetic orders.", "r²SCAN puts the filled 5f levels of plutonium too high and the empty ones too low, so the real gap may be much wider than r²SCAN's, as it was by 1.5 to 2 eV in our tests of three dioxides.", "With spin–orbit coupling a gap in r²SCAN+rVV10 is usually too narrow, so it needn't be nearer the real one than the gap without.", "r²SCAN+rVV10 can choose the wrong magnetic order, or give one to a crystal that really has none."], "caution": "Some of these results are doubtful; see the notes after them.", "values": {"electron_mass_mₑ": "over 50", "electron_masses_by_direction_mₑ": {"in the ab plane": 47, "along c": "over 50"}, "electron_density_of_states_mass_mₑ": 16, "effective_density_of_conduction_states_at_300_K_per_cm3": 1.6e+21, "conduction_bottom_at": "zone-boundary point k = (0.5, 0, 0.5)", "distance_to_the_next_conduction_band_of_its_spin_eV": 0.0, "distance_to_the_conduction_bottom_of_the_other_spin_eV": 1.64, "hole_mass_mₑ": "over 50", "hole_masses_by_direction_mₑ": {"in the ab plane": "over 50", "along c": "over 50"}, "hole_density_of_states_mass_mₑ": 16, "effective_density_of_valence_states_at_300_K_per_cm3": 1.7e+21, "valence_top_at": "zone-boundary point k = (0, 0.5, 1)", "distance_to_the_next_valence_band_of_its_spin_eV": 0.18, "distance_to_the_valence_top_of_the_other_spin_eV": 0.71}, "structure": {"cell": {"a": 6.772, "c": 29.365}, "sites": [["Cs", "3a", 0, 0, 0], ["Zn", "6c", 0, 0, 0.2541], ["Pu", "3b", 0, 0, 0.5], ["Br", "6c", 0, 0, 0.3331], ["Br", "18f", -0.0066, 0.3156, 0.1096]], "relaxed_in": "r²SCAN+rVV10", "starting_structure": "a calculated one from the Alexandria database"}, "ground_state": {"method": "r²SCAN+rVV10", "program": "dft", "energy_above_hull_meV_per_atom": 36, "magnetic_order": "ferromagnetic", "kind_of_order_is_decided_in_this_method": false}, "notes_on_the_results": {"notes": ["Electrons, whose edge lies at the zone-boundary point k = (0.5, 0, 0.5): 46.9 mₑ in the ab plane and 480 along c, with a harmonic mean of 67. Their density-of-states mass, that of one band with both spins which would hold as many carriers as all their valleys do, is 15.7 mₑ. At the edge's own wavevector, the next band of its spin lies 0.06 eV higher. Among the states within 0.1 eV of the edge, that vertical distance falls to zero. The other spin's edge lies about 1.64 eV higher.", "Holes, whose edge lies at the zone-boundary point k = (0, 0.5, 1): 340 mₑ in the ab plane and 2600 along c, with a harmonic mean of 480. Their density-of-states mass, that of one band with both spins which would hold as many carriers as all their valleys do, is 16.5 mₑ. At the edge's own wavevector, the next band of its spin lies 0.20 eV lower. Among the states within 0.1 eV of the edge, that vertical distance falls to about 0.18 eV. The other spin's edge lies about 0.71 eV lower.", "HSE06 puts the valence top near k = (0.67, −0.33, 0.5), so the holes' masses may differ from these.", "The gap of these bands, 1.05 eV, is well under HSE06's, 3.19, so their edges may be other states than the real ones, or have other shapes.", "The remaining notes are on the crystal's structure and ground state.", "The crystal's relaxation moved far from the starting structure.", "The ground state's moments on plutonium are the spins alone, without the orbital moments that spin–orbit coupling brings. The real moments on plutonium, and their order, may be quite different, or they may vanish.", "The magnetic order is undecided, since the lowest states are too close to rank with confidence.", "A distortion to a lower symmetry strains the crystal by up to 0.3%, which is averaged out in the structure that is given."], "on_the_method": {"known_error": "We have no test on magnets or on bands as narrow as its electrons' and holes', whose masses depend strongly on the functional, and whose real carriers often hop as small polarons."}}, "run_times": {"this_property": ["r²SCAN+rVV10 single point with band energies, 4 runs (12 atoms, 108 k-points, spin-polarised): from 3.2 min (bands at 66 k-points) to 5.0 min (bands at 74 k-points) on 16 vCPUs (Intel Xeon), summing to 16 min.", "BoltzTraP2, band interpolation and Boltzmann transport (12 atoms, 6 bands, 100 irreducible k-points): 3 s on 4 vCPUs (AMD EPYC).", "Together these used 4.2 vCPU-hours."]}}